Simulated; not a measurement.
{"formula": "BaDy2CoO5", "space_group": "Immm", "property": "electronic permittivity and Born charges", "method": {"name": "HSE06 perturbation theory, with the ions held, on the structure from r²SCAN+U (U = 2.3 eV on Co), in its magnetic order and averaged over that order's domains", "program": "our DFT code", "known_error": "In our tests of HSE06 on 15 magnetic insulators, beside four in which it gave no value or didn't finish, the electronic permittivity was typically 6% from the measured one, and no crystal's mean error was much over 10%, except in two compounds of Eu, whose values were 20 and 51% too high, but no tested crystal had 4f in the core."}, "notes": ["The indices and the reflectance, at normal incidence, hold well below the gap and above the vibrations, and the polarisability is by Clausius and Mossotti's relation. A single permittivity is a mean over directions, and the single index and the reflectance follow from the mean electronic permittivity. The principal indices are listed lowest first, and the birefringence is their spread.", "Tensors have x along a and y in the plane of a and b, and a Born tensor is that of the atom at its site's listed position, with a row for each direction of the field. An element's sites are numbered in the structure's order.", "The remaining notes are on the crystal's structure and ground state.", "A real form can lie above another if it is made at high pressure or temperature. DFT can also misrank two forms, as r²SCAN puts rutile above anatase, and hcp Co above bcc.", "Dy is calculated as trivalent, with its 4f electrons held in the core, so their moment and levels are left out. Its PAW file is pslibrary's, regenerated with an added f projector that was set by agreement with VASP.", "In our tests on oxides, the gap in r²SCAN with a U missed measured ones by 0.5 eV on average, and was about as often too wide as too narrow.", "r²SCAN+U can choose the wrong magnetic order, or give one to a crystal that really has none."], "caution": "Some of these results are doubtful; see the notes after them.", "values": {"electronic_permittivity": 4.14, "refractive_index": 2.03, "principal_refractive_indices": [2.022, 2.039, 2.043], "birefringence": 0.021, "reflectance_below_the_gap": 0.116, "electronic_polarisability_Å3_per_formula_unit": 15.1, "electronic_permittivity_tensor": [[4.17, 0, 0], [0, 4.09, 0], [0, 0, 4.16]], "born_charges_e": [{"site": "Ba", "mean": 2.85, "tensor": [[2.74, 0, 0], [0, 3.21, 0], [0, 0, 2.61]]}, {"site": "Dy", "mean": 3.68, "tensor": [[3.61, 0, 0], [0, 3.6, 0], [0, 0, 3.82]]}, {"site": "Co", "mean": 1.97, "tensor": [[2.28, 0, 0], [0, 1.63, 0], [0, 0, 2.0]]}, {"site": "O1", "mean": -2.36, "tensor": [[-2.81, 0, 0], [0, -1.78, 0], [0, 0, -2.48]]}, {"site": "O2", "mean": -2.45, "tensor": [[-2.35, 0, 0], [0, -2.57, 0.43], [0, 0.43, -2.44]]}]}, "structure": {"cell": {"a": 3.747, "b": 5.772, "c": 11.476}, "sites": [["Ba", "2a", 0, 0, 0], ["Dy", "4j", 0.5, 0, 0.2965], ["Co", "2c", 0.5, 0.5, 0], ["O", "2d", 0.5, 0, 0.5], ["O", "8l", 0, 0.241, 0.3491]], "relaxed_in": "r²SCAN+U (U = 2.3 eV on Co)", "starting_structure": "a measured one from the Crystallography Open Database"}, "ground_state": {"method": "r²SCAN+U", "program": "our DFT code", "energy_above_hull_meV_per_atom": 12, "magnetic_order_without_4f_moments": "antiferromagnetic"}, "notes_on_the_results": {"notes": ["The structure's stability wasn't tested in HSE06. In r²SCAN+U a vibration at Γ is imaginary, at 48i cm⁻¹.", "The remaining notes are on the crystal's structure and ground state.", "The crystal lies 12 meV per atom above another structure of this formula, one from the Materials Project in space group Pnma."]}, "run_times": {"this_property": ["Our DFT code, HSE06 single point (18 atoms, 3×3×3 k-mesh, spin-polarised): 4.6 min on 16 vCPUs (Intel Xeon).", "Our DFT code, HSE06 DFPT permittivity and Born charges with their ground state (18 atoms, 3×3×3 k-mesh, spin-polarised): 13 min on 32 vCPUs (Intel Xeon).", "Together these used 8.3 vCPU-hours."]}}